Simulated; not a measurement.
{"reaction": "[B(OiPr)3]2 → 2 B(OiPr)3", "what": "Splitting the dimer of triisopropoxyborane, in the gas", "ligands": {"OiPr": "isopropoxo"}, "about": "Each species is calculated as one uncharged molecule in vacuum, in its lowest form found, whatever its form in a real solid, liquid or vapour. Molecules are chosen to fill series, and some have never been made.", "series": ["Splitting the dimer of M(OiPr)3, in the gas", "Splitting the dimer of BZ3, in the gas"], "method": {"program": "The DFT code, in Gaussian basis sets, with all electrons and scalar relativity (X2C).", "structures": "Shapes, conformers and spins were searched with the learned potential OrbMol-v2. The lowest few of each spin were then relaxed in PBE0-D3(BJ), which also gave the harmonic vibrations. That used x2c-TZVPPall on C and H, and the energies' basis on other atoms.", "energies": "Single points on those structures, each with a search for lower electronic states, in x2c-TZVPPall (quadruple zeta from K on) with added diffuse functions, and with no counterpoise correction. Open shells are unrestricted, and so is a singlet where that lowers it. Each species has the spin that is lowest in ωB97M-V, which is the main method. ωB97M(2) is a double hybrid.", "thermal_terms": "An ideal gas at 1 bar, of rigid rotors with PBE0-D3(BJ)'s unscaled harmonic vibrations. The entropy of modes under about 100 cm⁻¹ is damped by Grimme's formula. Only one conformer counts, so entropies and free energies of floppy molecules are rough. All the methods share these terms, and the spin–orbit shift.", "charges_and_bond_orders": "Intrinsic charges and spin populations come from the DFT code's own form of intrinsic atomic orbitals, and bond orders are Wiberg–Mayer indices in similar orbitals.", "spin_orbit_coupling": "Only degenerate radicals' first-order lowering is counted, from their PBE0 orbitals, or for a free atom from the DFT code's built-in PBE atom."}, "check_against_measurements": "This reaction counts as unchecked, as the check had too few cases like it. On 20 measured enthalpies of splitting dimers (halides of Li, Na, K, Al, Ga, In, Sn and Fe, and Al2Me6), ωB97M-V is off by a mean of 5 kJ/mol (3.1%), and passes the marks that were set beforehand.", "check_of_the_search": "Of 139 random reactions that were searched again, with 2.5 times the effort and other random starts, 0 of 263 species and 2 of 32 saddles came out over 4 kJ/mol lower. The largest fall in a barrier was 41 kJ/mol (13%). The reaction enthalpies moved by a mean of 0.1 kJ/mol (0.04%). That leaves out 1 whose repeat hadn't ended.", "products_less_reactants": {"enthalpy_at_298_K_kJ_per_mol": {"ωB97M-V": 33.2, "PBE0-D3(BJ)": 29.0, "r²SCAN-D4": 27.5, "ωB97M(2)": 27.7}, "agreement": "The 4 values agree on its sign. They span 6 kJ/mol, or 17% of ωB97M-V's.", "its_parts_kJ_per_mol": {"ωB97M-V electronic energy": 39.3, "spin–orbit shift": 0.0, "PBE0-D3(BJ) zero-point energy": -4.0, "heating to 298 K": -2.1}, "PBE0-D3(BJ)_entropy_at_298_K_J_per_mol_K": 193, "ωB97M-V_Gibbs_energy_at_1_bar_kJ_per_mol": {"298 K": -24, "500 K": -67, "700 K": -110}, "D3(BJ)_dispersion's_part_of_PBE0's_value_kJ_per_mol": 41.1}, "ceilings_on_the_rate": {"method": "A rough ceiling, as no path was searched: the equilibrium constant, times the rate at which the two products would rejoin if every collision of hard spheres 5 Å across did so, and at most kT/h. A barrier to rejoining, a change of spin or the need to line up makes the real rate lower, perhaps by powers of ten. It's the forward rate alone, in the high-pressure limit, so a small molecule at a reactor's pressure can be far slower, and a surface far faster. The rates aren't checked against measurements, and an error of 10 kJ/mol changes one 8-fold at 300 °C. The methods share their entropies, whose error can be tenfold too, and isn't in the spread.", "200 °C": "In every method it's at the cap that kT/h sets, 10^13.0 per s, so the energies don't limit it.", "300 °C": "In every method it's at the cap that kT/h sets, 10^13.1 per s, so the energies don't limit it.", "400 °C": "In every method it's at the cap that kT/h sets, 10^13.1 per s, so the energies don't limit it."}, "species": [{"species": "[B(OiPr)3]2", "name": "triisopropoxyborane dimer", "formula": "C18H42B2O6", "spin": "singlet", "starts_relaxed": {"by the learned potential": 80, "by DFT, until clearly higher": 3}, "in_PBE0-D3(BJ)": {"bonds_to_the_centre": [{"ligand": "OiPr", "count": 6, "distances_Å": {"B–O": 1.366}, "bond_order": 1.07, "relaxed_force_constant_N_per_m": 591, "ligand's_intrinsic_charge_e": -0.22}], "angles_degrees": {"O–B–O": [119, 120]}, "distance_between_the_centres_Å": 3.625, "bond_order_between_the_centres": 0.0, "centre's_charge_e": {"intrinsic": 0.65, "Bader": 2.38}, "dipole_moment_D": 0.0, "highest_filled_level_eV": -7.8, "orbital_gap_eV": 7.59, "zero_point_energy_kJ_per_mol": 1591.3, "entropy_at_298_K_J_per_mol_K": 864, "strongest_harmonic_infrared_bands_[cm⁻¹,km/mol]": [[1163, 416], [1367, 513], [1407, 424], [1439, 637], [1450, 754]], "atoms_Å": "B 0.000 0.000 0.000; C 2.718 -1.544 -0.237; C 1.989 -0.992 0.971; C 2.244 -1.803 2.219; O 0.585 -1.000 0.724; H 3.797 -1.545 -0.067; H 2.513 -0.937 -1.120; H 2.401 -2.570 -0.435; H 2.306 0.041 1.134; H 1.726 -1.364 3.071; H 1.896 -2.830 2.083; H 3.313 -1.831 2.442; C -3.533 -0.896 -0.271; C -2.079 -1.265 -0.084; C -1.673 -2.419 -0.978; O -1.305 -0.105 -0.385; H -3.720 -0.611 -1.309; H -3.809 -0.057 0.368; H -4.175 -1.743 -0.025; H -1.902 -1.536 0.961; H -2.274 -3.302 -0.754; H -1.828 -2.155 -2.027; H -0.624 -2.672 -0.829; C 0.423 3.456 -0.328; C 0.202 2.175 -1.101; C 0.882 2.185 -2.453; O 0.733 1.099 -0.336; H -0.075 3.406 0.641; H 0.024 4.310 -0.879; H 1.491 3.619 -0.164; H -0.870 2.014 -1.241; H 0.701 1.248 -2.982; H 0.505 3.004 -3.068; H 1.961 2.311 -2.333; B -0.766 0.865 3.436; C -3.485 2.409 3.673; C -2.756 1.858 2.465; C -3.011 2.669 1.217; O -1.351 1.866 2.712; H -4.563 2.410 3.503; H -3.280 1.802 4.556; H -3.168 3.436 3.871; H -3.072 0.824 2.301; H -2.492 2.230 0.365; H -2.662 3.695 1.353; H -4.079 2.696 0.993; C 2.767 1.762 3.707; C 1.312 2.131 3.520; C 0.906 3.284 4.415; O 0.538 0.971 3.821; H 2.954 1.476 4.744; H 3.042 0.924 3.067; H 3.408 2.609 3.461; H 1.136 2.402 2.475; H 1.507 4.168 4.192; H 1.061 3.019 5.463; H -0.143 3.538 4.266; C -1.189 -2.591 3.763; C -0.969 -1.310 4.536; C -1.649 -1.319 5.889; O -1.499 -0.233 3.771; H -0.692 -2.541 2.794; H -0.791 -3.445 4.314; H -2.257 -2.754 3.600; H 0.103 -1.148 4.676; H -1.467 -0.382 6.417; H -1.271 -2.139 6.504; H -2.727 -1.446 5.769"}}, {"species": "B(OiPr)3", "name": "triisopropoxyborane", "formula": "C9H21BO3", "spin": "singlet", "starts_relaxed": {"by the learned potential": 48, "by DFT, until clearly higher": 2}, "in_PBE0-D3(BJ)": {"bonds_to_the_centre": [{"ligand": "OiPr", "count": 3, "distances_Å": {"B–O": 1.364}, "bond_order": 1.07, "relaxed_force_constant_N_per_m": 602, "ligand's_intrinsic_charge_e": -0.22}], "angles_degrees": {"O–B–O": [120]}, "centre's_charge_e": {"intrinsic": 0.66, "Bader": 2.38}, "dipole_moment_D": 0.06, "highest_filled_level_eV": -7.9, "orbital_gap_eV": 7.71, "zero_point_energy_kJ_per_mol": 793.7, "entropy_at_298_K_J_per_mol_K": 528, "strongest_harmonic_infrared_bands_[cm⁻¹,km/mol]": [[1161, 260], [1368, 554], [1408, 219], [1442, 819], [3134, 272]], "atoms_Å": "B 0.000 0.000 0.000; C -1.030 2.892 -0.796; C -1.024 1.575 -1.545; C -2.191 1.446 -2.498; O -1.111 0.496 -0.617; H -1.949 2.991 -0.215; H -0.971 3.730 -1.494; H -0.178 2.950 -0.119; H -0.085 1.484 -2.099; H -2.163 2.240 -3.246; H -2.164 0.485 -3.012; H -3.135 1.517 -1.953; C 2.590 0.746 1.672; C 2.407 0.031 0.349; C 3.565 0.257 -0.596; O 1.230 0.510 -0.296; H 1.737 0.562 2.327; H 3.491 0.394 2.177; H 2.683 1.822 1.509; H 2.290 -1.041 0.537; H 4.494 -0.112 -0.158; H 3.398 -0.262 -1.541; H 3.680 1.323 -0.805; C -1.173 -2.987 1.681; C -1.390 -1.555 1.251; C -2.018 -0.711 2.341; O -0.117 -1.017 0.901; H -0.516 -3.025 2.553; H -2.123 -3.457 1.943; H -0.711 -3.565 0.879; H -2.034 -1.531 0.367; H -1.377 -0.701 3.226; H -2.158 0.314 1.998; H -2.992 -1.113 2.626"}}], "notes_on_the_results": {"remarks": ["The lowest dimer found is a loose pair, with no bonded bridge."]}, "run_times": ["search over shapes, conformers and spins, with the learned potential OrbMol-v2, 2 runs (34 to 68 atoms): 171 to 1,905 s each on 4 vCPUs (AMD EPYC).", "PBE0-D3(BJ) relaxations and vibrations, in the DFT code (68 atoms): 1,743 s on 32 vCPUs (Intel Xeon).", "single points in four functionals, with PBE0's charges and bond orders, in the DFT code (68 atoms): 764 s on 32 vCPUs (Intel Xeon).", "PBE0-D3(BJ) relaxations and vibrations, in the DFT code (34 atoms): 177 s on 16 vCPUs (AMD EPYC).", "single points in four functionals, with PBE0's charges and bond orders, in the DFT code (34 atoms): 129 s on 16 vCPUs (AMD EPYC)."]}